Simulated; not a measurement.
{"formula": "NiFeSe4", "space_group": "P2_1/c", "property": "infrared spectrum", "method": {"name": "r²SCAN, from the harmonic vibrations at Γ and the Born charges, with those charges from Berry phases, and with the electronic permittivity in PBEsol+U (U = 3.5 eV on Fe and 6.2 eV on Ni)", "program": "dft", "known_error": "In our tests of r²SCAN on 200 measured infrared and Raman lines of 41 crystals, half of the frequencies were within 1.6% and nine in ten within 7%, soft ones worst, but no intensity was compared with a measurement; none of those tests was on a magnet."}, "notes": ["By symmetry, the optical modes are 6Ag + 6Bg, seen in Raman spectra alone; and 11Au + 10Bu, seen in infrared spectra alone.", "Only a few kinds of bond are examined in naming a mode's motion, so it may also stretch others.", "The lines are at their harmonic, transverse frequencies. Stability away from Γ wasn't calculated. Intensities are areas, averaged over directions and for a mole of the formula as it's written. A relative one has the largest as 100, and is null where symmetry forbids the line. Brackets give the direction of the field that is absorbed. Only the main shares of the kinetic energy are given.", "The remaining notes are on the crystal's structure and ground state.", "r²SCAN's large moments can open a gap in a chalcogenide or pnictide of Fe, Co or Ni that is really a metal, as FeSe is, though a real gap may also be over twice as wide.", "r²SCAN can choose the wrong magnetic order, or give one to a crystal that really has none."], "caution": "Some of these results are doubtful; see the notes after them.", "structure": {"cell": {"a": 5.92, "b": 5.901, "c": 5.89, "beta": 90.31}, "sites": [["Ni", "2a", 0, 0, 0], ["Fe", "2d", 0.5, 0, 0.5], ["Se", "4e", 0.1261, 0.1128, 0.3874], ["Se", "4e", 0.391, 0.6248, 0.3744]], "relaxed_in": "r²SCAN", "starting_structure": "a calculated one from the Alexandria database"}, "values": {"infrared_active_lines": 21, "strongest_line_cm-1": 283, "its_intensity_km_per_mol": 212, "total_intensity_km_per_mol": 646, "highest_polar_longitudinal_frequency_cm-1": 295, "lines": [{"frequency_cm-1": 119, "symmetry": "Bu (⊥ b)", "relative_intensity": 3, "raman_active": false, "kinetic_energy": "Se 74%, Ni 20%"}, {"frequency_cm-1": 121, "symmetry": "Au (∥ b)", "relative_intensity": 1, "raman_active": false, "kinetic_energy": "Se 76%"}, {"frequency_cm-1": 122, "symmetry": "Bu (⊥ b)", "relative_intensity": 2, "raman_active": false, "kinetic_energy": "Se 70%, Ni 22%"}, {"frequency_cm-1": 128, "symmetry": "Au (∥ b)", "relative_intensity": 0, "raman_active": false, "kinetic_energy": "Se 66%, Ni 28%"}, {"frequency_cm-1": 135, "symmetry": "Au (∥ b)", "relative_intensity": 0, "raman_active": false, "kinetic_energy": "Se 55%, Ni 39%"}, {"frequency_cm-1": 142, "symmetry": "Au (∥ b)", "relative_intensity": 0, "raman_active": false, "kinetic_energy": "Se 60%, Ni 31%"}, {"frequency_cm-1": 167, "symmetry": "Bu (⊥ b)", "relative_intensity": 6, "raman_active": false, "kinetic_energy": "Ni 75%, Se 21%"}, {"frequency_cm-1": 169, "symmetry": "Ag", "relative_intensity": null, "raman_active": true, "kinetic_energy": "Se 100%"}, {"frequency_cm-1": 174, "symmetry": "Ag", "relative_intensity": null, "raman_active": true, "kinetic_energy": "Se 100%"}, {"frequency_cm-1": 175, "symmetry": "Bg", "relative_intensity": null, "raman_active": true, "kinetic_energy": "Se 100%"}, {"frequency_cm-1": 182, "symmetry": "Bg", "relative_intensity": null, "raman_active": true, "kinetic_energy": "Se 100%"}, {"frequency_cm-1": 182, "symmetry": "Au (∥ b)", "relative_intensity": 2, "raman_active": false, "kinetic_energy": "Se 64%, Ni 33%"}, {"frequency_cm-1": 184, "symmetry": "Bu (⊥ b)", "relative_intensity": 5, "raman_active": false, "kinetic_energy": "Se 64%, Ni 34%"}, {"frequency_cm-1": 186, "symmetry": "Bg", "relative_intensity": null, "raman_active": true, "kinetic_energy": "Se 100%"}, {"frequency_cm-1": 187, "symmetry": "Bu (⊥ b)", "relative_intensity": 8, "raman_active": false, "kinetic_energy": "Se 74%, Ni 20%"}, {"frequency_cm-1": 188, "symmetry": "Ag", "relative_intensity": null, "raman_active": true, "kinetic_energy": "Se 100%", "motion": "stretches Fe–Se"}, {"frequency_cm-1": 189, "symmetry": "Au (∥ b)", "relative_intensity": 0, "raman_active": false, "kinetic_energy": "Se 69%, Ni 26%"}, {"frequency_cm-1": 195, "symmetry": "Au (∥ b)", "relative_intensity": 0, "raman_active": false, "kinetic_energy": "Ni 68%, Se 27%"}, {"frequency_cm-1": 195, "symmetry": "Ag", "relative_intensity": null, "raman_active": true, "kinetic_energy": "Se 100%"}, {"frequency_cm-1": 196, "symmetry": "Bu (⊥ b)", "relative_intensity": 9, "raman_active": false, "kinetic_energy": "Se 48%, Ni 43%"}, {"frequency_cm-1": 200, "symmetry": "Bg", "relative_intensity": null, "raman_active": true, "kinetic_energy": "Se 100%", "motion": "stretches Fe–Se"}, {"frequency_cm-1": 210, "symmetry": "Au (∥ b)", "relative_intensity": 14, "raman_active": false, "kinetic_energy": "Se 52%, Ni 42%"}, {"frequency_cm-1": 210, "symmetry": "Bu (⊥ b)", "relative_intensity": 8, "raman_active": false, "kinetic_energy": "Ni 53%, Se 43%"}, {"frequency_cm-1": 224, "symmetry": "Ag", "relative_intensity": null, "raman_active": true, "kinetic_energy": "Se 100%", "motion": "stretches Se–Se"}, {"frequency_cm-1": 245, "symmetry": "Bu (⊥ b)", "relative_intensity": 7, "raman_active": false, "kinetic_energy": "Fe 83%, Se 16%", "motion": "stretches Fe–Se"}, {"frequency_cm-1": 247, "symmetry": "Au (∥ b)", "relative_intensity": 3, "raman_active": false, "kinetic_energy": "Fe 81%", "motion": "stretches Fe–Se"}, {"frequency_cm-1": 249, "symmetry": "Bg", "relative_intensity": null, "raman_active": true, "kinetic_energy": "Se 100%", "motion": "stretches Se–Se"}, {"frequency_cm-1": 256, "symmetry": "Au (∥ b)", "relative_intensity": 15, "raman_active": false, "kinetic_energy": "Fe 78%, Se 21%", "motion": "stretches Fe–Se"}, {"frequency_cm-1": 256, "symmetry": "Ag", "relative_intensity": null, "raman_active": true, "kinetic_energy": "Se 100%", "motion": "stretches Se–Se"}, {"frequency_cm-1": 260, "symmetry": "Bg", "relative_intensity": null, "raman_active": true, "kinetic_energy": "Se 100%", "motion": "stretches Se–Se"}, {"frequency_cm-1": 267, "symmetry": "Bu (⊥ b)", "relative_intensity": 65, "raman_active": false, "kinetic_energy": "Fe 75%, Se 22%", "motion": "stretches Fe–Se"}, {"frequency_cm-1": 271, "symmetry": "Au (∥ b)", "relative_intensity": 56, "raman_active": false, "kinetic_energy": "Fe 76%, Se 22%", "motion": "stretches Fe–Se"}, {"frequency_cm-1": 283, "symmetry": "Bu (⊥ b)", "relative_intensity": 100, "raman_active": false, "kinetic_energy": "Fe 78%, Se 21%", "motion": "stretches Fe–Se"}]}, "ground_state": {"method": "r²SCAN", "program": "dft", "energy_above_hull_meV_per_atom": 20, "magnetic_order": "antiferromagnetic"}, "notes_on_the_results": {"notes": ["HSE06 gave no electronic permittivity. The response to a field didn't converge with the k-points of our usual mesh, and no finer one was run. So PBEsol stood in for HSE06, with a U of 3.5 eV on Fe and 6.2 eV on Ni. In our tests PBEsol+U's value was 8 to 34% above HSE06's in seven magnets, and 81% in one with a narrow gap, so it doesn't compare well with another crystal's in HSE06.", "The Born charges, as means over directions and each element's atoms, are 0.61 for Ni, −3.08 for Fe and 0.62 for Se. A line's dipole needn't follow from the mean Born charges, since their principal values run from 0.20 to 0.88 for Ni and from −0.17 to 1.44 for Se."]}, "run_times": {"this_property": ["r²SCAN finite-difference Γ-point phonons with their ground state (12 atoms, 200 k-points, spin-polarised): 28 min on 16 vCPUs (Intel Xeon).", "r²SCAN single point with Berry-phase polarisation, 19 runs (12 atoms, 7×7×7 k-mesh, spin-polarised): 63 s to 2.3 min each on 16 vCPUs (Intel Xeon), summing to 33 min.", "HSE06 single point (12 atoms, 36 k-points, spin-polarised): 2.3 min on 16 vCPUs (Intel Xeon).", "HSE06 DFPT permittivity and Born charges with their ground state (12 atoms, 36 k-points, spin-polarised): 47 min on 32 vCPUs (Intel Xeon).", "PBEsol+U single point (12 atoms, 48 k-points, spin-polarised): 39 s on 4 vCPUs (Intel Xeon).", "PBEsol+U single point (12 atoms, 200 k-points, spin-polarised): 36 s on 16 vCPUs (Intel Xeon).", "PBEsol+U single point with band energies, 2 runs (12 atoms, 200 k-points, spin-polarised): 49 s (bands at 112 k-points) and 80 s (bands at 345 k-points) on 16 vCPUs (Intel Xeon).", "PBEsol+U DFPT permittivity and Born charges with their ground state (12 atoms, 108 k-points, further k-points of its own for the field's response, spin-polarised): 4.0 min on 16 vCPUs (Intel Xeon).", "Together these used 44 vCPU-hours."]}}